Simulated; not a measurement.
{"formula": "KNa2MgH5", "space_group": "Immm", "property": "Bader charges", "method": {"name": "r²SCAN, with Bader's analysis of the density", "program": "our DFT code", "known_error": "In our tests on over 100 crystals, our DFT code's and VASP's mean charges of an element differed by 0.01 e in the median, and by about 0.3 e at most, in perchlorates, where our DFT code's match a calculation with all the electrons."}, "notes": ["A Bader charge is not an oxidation state: in a salt it's usually smaller, and in an alloy it also counts how the atoms share the space.", "Our own script averages the atoms' charges, and gives any maximum of the density on a bond between two like atoms of a non-metal or metalloid to those atoms.", "The remaining notes are on the crystal's structure and ground state.", "The gap in r²SCAN is typically 20 to 30% too narrow, by our tests."], "structure": {"cell": {"a": 3.821, "b": 5.875, "c": 11.141}, "sites": [["K", "2a", 0, 0, 0], ["Na", "4j", 0.5, 0, 0.2839], ["Mg", "2c", 0.5, 0.5, 0], ["H", "2d", 0.5, 0, 0.5], ["H", "8l", 0, 0.2318, 0.3689]], "relaxed_in": "r²SCAN", "starting_structure": "a calculated one from the Alexandria database"}, "values": {"mean_charges_e": {"K": 0.79, "Na": 0.84, "Mg": 1.65, "H": -0.83}, "mean_basin_volumes_Å3": {"K": 21.2, "Na": 10.0, "Mg": 5.8, "H": 15.6}}, "ground_state": {"method": "r²SCAN", "program": "our DFT code", "energy_above_hull_meV_per_atom": 24, "magnetic_order": "none"}, "run_times": {"this_property": ["Our DFT code, r²SCAN single point with Bader charges (9 atoms, 320 k-points): 10 s on 4 vCPUs (Intel Xeon)."]}}